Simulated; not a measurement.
{"step": "Al(CH3CH(CH2)CH3)F2* → Al(CH3CH(CH2)CH3)F* + F*", "abbreviations": {"CH3CH(CH2)CH3": "isobutyl, C4H9"}, "face": "IrAl(110)", "about": "Part of a network of reactions for the thermal atomic layer deposition of IrAl on itself. The slab was cut from the crystal at rev-vdW-DF2's lattice (a = 3.006 Å), and is 6.5 Å thick, with its lowest 50% of atoms held and Al and Ir outermost. In rev-vdW-DF2 it had the lowest surface energy, by only 1 to 3%, of 8 endings of 5 low-index faces that aren't polar, each in its smallest cell, at chemical potentials midway between those of the film's equilibria with its two neighbouring solids. In rev-vdW-DF2's tests of this slab with Cl, CO and an adatom, a finer k-mesh than the energies' moved an energy of adsorption by up to 0.04 eV (2.2%), a wider cell (where the site was the same) by 0.02 eV (1.0%), and more held layers by 0.08 eV (4.1%), where the percentages are of those energies' mean size.", "method": "Plane-wave PAW DFT in our DFT code. rev-vdW-DF2 made the structures and vibrations, from starts that learned potentials proposed, and r²SCAN+rVV10, optB88-vdW and RPBE are single points on those structures. optB88-vdW is close kin to rev-vdW-DF2, so their agreement shows little, and RPBE has no dispersion, so it binds large fragments too weakly. A star marks what is adsorbed. Each fragment is alone in its cell on a clean face, where a film that grows is crowded and rough. Energies are electronic, with no zero-point energy unless they say so. The slab is Al32Ir32, with its lowest 32 atoms held, in a cell of 1.02 nm² by 25 Å, with a dipole correction. Its k-mesh is 2×2 shifted for structures and 3×3 for energies, which are extrapolated from a Gaussian smearing of 0.2 eV. Each energy had a search for lower electronic states. rev-vdW-DF2's also tested for a magnet, and the other methods have spin only where it found one. Wavenumbers are with the slab held still, so by the reduced mass the stretch of a bond to one of its atoms is too low, by up to about half where that atom is much the lighter. Reactants and products are each at their lowest found, and apart, from runs that aren't among those timed here. Free molecules and solids were relaxed in rev-vdW-DF2 too, in cells and meshes of their own, and each method has one cutoff for them and the slab. Atoms count as bonded within 1.22 times the sum of their covalent radii plus 0.1 Å, and hollows of different stacking aren't told apart.", "search": "The learned potential PET-MAD began 18 scans and 40 guesses with the bonds half made, and refined the lowest, which it also tried at 24 other places. Another learned potential climbed from 32 copies of the lowest tops. DFT tried 4 of the lowest paths, and a lower one may exist. Moves between sites and conformers are taken to be faster than the step. One calculator jumped between all these structures, which is the likely cause of any warning on its trajectory's energy.", "known_errors": ["Against 15 barriers of small molecules on Ru, Rh, Ir and NiAl, derived from measurements (three are those of functionals that match molecular beams, one of them RPBE), the mean absolute error was 0.41 eV (46% of the mean size) in rev-vdW-DF2, 0.50 (55%) in r²SCAN+rVV10, 0.35 (39%) in optB88-vdW and 0.16 (18%) in RPBE. On average rev-vdW-DF2 put the 7 from the gas 0.56 eV (77%) too low, the 5 splittings on the surface 0.29 eV (31%) too low and the 3 recombinations 0.28 eV (22%) too high. In rev-vdW-DF2, 29 differences between them of over 0.2 eV (0.87 on average) were 58% off, and 86% had the right sign. So rev-vdW-DF2 missed our pass mark (0.2 eV and 25%, with differences under 50% off and 85% right in sign). RPBE met it. Trends between faces are barely tested. No measured case had a halogen, a precursor or a large ligand, or was on Mo or a silicide.", "In all 26 whole reactions that were checked against tabulated enthalpies (of metal halides, carbonyls and RuO₄), all four methods put the way from the gaseous precursor to the film too far uphill, by a mean 1.6 to 1.9 eV a molecule (47% to 57% of the mean size). Their spread doesn't show this error, and how it's shared among the steps is unknown.", "A random 162 steps were searched again on PET-MAD alone, about three times as hard and from another seed. In rev-vdW-DF2 its top was over 0.1 eV lower (about 14% of a typical barrier) in 24, and that much higher in 11. Only 10 of the lower ones were converged saddles that lead to the products, and those were at most 0.5 eV lower.", "As a test of the program alone, VASP made r²SCAN+rVV10 single points on the same structures for 1099 steps of smaller fragments without spin. Its barriers differed from our DFT code's by a mean 0.004 eV (0.6% of their mean size), and by at most 0.03."], "outcome": "The top is a saddle that was converged on DFT's forces, with a negative curvature along its mode. DFT relaxations from its two sides gave the structures before and after it. Those could stop at 0.05 eV/Å, so either may be a shelf and no true minimum.", "top_above_the_reactants_eV": {"rev-vdW-DF2": 0.77, "r²SCAN+rVV10": 0.85, "optB88-vdW": 0.77, "RPBE": 0.63, "range": "0.22 eV, 29% of their mean size (0.08 eV without RPBE)"}, "top_above_the_free_molecule_eV": {"rev-vdW-DF2": -1.44, "r²SCAN+rVV10": -1.63, "optB88-vdW": -1.59, "RPBE": -0.55, "range": "1.08 eV, 83% of their mean size (0.19 eV without RPBE)", "signs": "agree"}, "reaction_energy_eV": {"rev-vdW-DF2": 0.73, "r²SCAN+rVV10": 0.83, "optB88-vdW": 0.74, "RPBE": 0.62, "range": "0.21 eV, 29% of their mean size (0.10 eV without RPBE)", "signs": "agree"}, "rates": {"about": "By transition-state theory, at kT/h over the highest in free energy of the top and the two sides, with no tunnelling, diffusion or count of equivalent paths. Where two fragments meet, a constant is per site, and is to be multiplied by both coverages. The adsorbate's atoms vibrate harmonically on a rigid slab, with imaginary modes and those under 50 cm⁻¹ raised to that, which understates the entropy of what is loosely bound.", "°C": [200, 300, 400], "forward": {"rev-vdW-DF2_zero_point_change_to_the_top_eV": -0.01, "rev-vdW-DF2_prefactor_over_the_top_at_300_°C_per_s": "1.2e+13", "log10_rate_constant_per_s": {"rev-vdW-DF2": [5.0, 6.4, 7.4], "r²SCAN+rVV10": [4.1, 5.7, 6.8], "optB88-vdW": [5.0, 6.4, 7.5], "RPBE": [6.4, 7.6, 8.5], "range": [2.3, 1.9, 1.7], "range_without_RPBE": [0.9, 0.7, 0.7]}}, "backward": {"rev-vdW-DF2_zero_point_change_to_the_top_eV": 0.01, "rev-vdW-DF2_prefactor_over_the_top_at_300_°C_per_s": "1.3e+12", "log10_rate_constant_per_s": {"rev-vdW-DF2": [11.6, 11.7, 11.7], "r²SCAN+rVV10": [11.7, 11.8, 11.8], "optB88-vdW": [11.8, 11.8, 11.9], "RPBE": [11.9, 12.0, 12.0], "range": [0.3, 0.3, 0.3], "range_without_RPBE": [0.2, 0.1, 0.2]}}, "from_the_gas": {"about": "Of an ideal gas that is trapped at every collision, and then either leaves or takes this step, on 15 sites a nm².", "collisions_per_site_and_s_at_10_Pa": [7300.0, 6600.0, 6100.0], "log10_chance_per_collision": {"rev-vdW-DF2": [0.0, 0.0, 0.0], "r²SCAN+rVV10": [0.0, 0.0, 0.0], "optB88-vdW": [0.0, 0.0, 0.0], "RPBE": [-0.4, -1.0, -1.6], "range": [0.4, 1.0, 1.6], "range_without_RPBE": [0.0, 0.0, 0.0]}}}, "in_rev-vdW-DF2": {"apart": {"Al(CH3CH(CH2)CH3)F2*": "Al to 2 Al and 1 Ir; F to 1 Al (×2)", "Al(CH3CH(CH2)CH3)F*": "Al to 2 Al and 2 Ir; F to 1 Al", "F*": "F to 1 Al"}, "along_the_path": {"before": {"eV_against_the_top_on_the_structures_mesh": -0.66, "parting_Al1–F16_Å": 1.83, "bonded": "Al to 2 Al and 1 Ir; F to 1 Al (×2)"}, "top": {"eV_against_the_top_on_the_structures_mesh": 0.0, "parting_Al1–F16_Å": 3.09, "bonded": "Al to 1 Al and 2 Ir; F to 1 Al (×2)"}, "after": {"eV_against_the_top_on_the_structures_mesh": -0.05, "parting_Al1–F16_Å": 3.72, "bonded": "Al to 2 Al and 2 Ir; F to 1 Al (×2)"}}, "at_the_top": {"bonds_to_the_slab_Å": {"Al1–Ir(s)": [2.44, 2.98], "Al1–Al(s)": [2.77], "F15–Al(s)": [1.92], "F16–Al(s)": [1.71]}, "own_bonds_Å": {"Al1–C2": 1.97, "C2–C5": 1.54, "C5–C7": 1.53, "C5–C11": 1.53, "Al1–F15": 1.81}, "bader_charge_e": -0.37, "bader_charges_e": {"Al1": 2.13, "C2": -0.69, "C5": 0.09, "C7": 0.02, "C11": 0.01, "F15": -0.95, "F16": -0.89}, "work_function_eV": {"clean": 5.22, "with_it": 5.25}, "d_band_centre_of_the_bonded_atoms_when_clean_eV": -1.69, "largest_move_of_a_slab_atom_Å": 0.52, "wavenumbers_cm-1": "64i 26 47 65 92 102 111 132 168 173 240 250 277 316 341 364 481 516 537 617 669 788 907 943 944 995 1011 1154 1165 1181 1290 1316 1351 1369 1386 1431 1443 1453 1457 2876 2894 2909 2932 2938 2968 2992 2999 3003", "structure_Å": "Al1 0.00 0.00 2.00; C2 -0.74 0.71 3.67; H3 -1.43 1.52 3.37; H4 0.09 1.19 4.22; C5 -1.48 -0.29 4.60; H6 -1.91 0.30 5.43; C7 -0.52 -1.32 5.19; H8 -1.05 -2.00 5.88; H9 -0.06 -1.94 4.40; H10 0.29 -0.83 5.75; C11 -2.64 -0.97 3.87; H12 -2.26 -1.64 3.08; H13 -3.32 -0.24 3.41; H14 -3.23 -1.59 4.56; F15 1.72 -0.55 2.08; F16 0.10 -3.08 2.23; Al(s) 1.95 -0.75 0.18; Ir(s) 0.98 1.75 -0.21; Ir(s) -0.73 -0.71 -0.22; Al(s) 0.10 -3.12 0.52"}}, "notes": ["No barrier was sought between the gas and its adsorbed state."], "run_times": ["a search for a fragment's poses with the learned potential PET-MAD (80 atoms): 415 s on 16 vCPUs (Intel Xeon).", "a search for a step's saddles with the learned potential PET-MAD (80 atoms): 366 s on 16 vCPUs (AMD EPYC).", "rev-vdW-DF2 search for a saddle and its ends in our DFT code, with the learned potential PET-MAD choosing the steps, 2 runs (80 atoms): 400 to 596 s each on 16 vCPUs (AMD EPYC, Intel Xeon).", "rev-vdW-DF2 relaxation of a slab in our DFT code (64 atoms): 18 s on 16 vCPUs (AMD EPYC).", "rev-vdW-DF2 single point on a slab in our DFT code, with a search for lower electronic states, 3 runs (64 to 80 atoms): 13 to 210 s each on 16 vCPUs (AMD EPYC).", "r²SCAN+rVV10 single point on a slab in our DFT code, with a search for lower electronic states, 2 runs (64 to 80 atoms): 79 to 137 s each on 16 vCPUs (AMD EPYC).", "optB88-vdW single point on a slab in our DFT code, with a search for lower electronic states, 2 runs (64 to 80 atoms): 30 to 69 s each on 16 vCPUs (AMD EPYC, Intel Xeon).", "RPBE single point on a slab in our DFT code, with a search for lower electronic states, 2 runs (64 to 80 atoms): 19 to 64 s each on 16 vCPUs (AMD EPYC).", "searches for saddles and their ends with a learned potential, and not DFT (80 atoms): 23 s on one shared H100.", "rev-vdW-DF2 force constants of an adsorbate by finite differences in our DFT code, 3 runs (80 atoms): 286 to 441 s each on 16 vCPUs (AMD EPYC)."]}